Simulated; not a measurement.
{"formula": "Sr3Hf2O7", "space_group": "I4/mmm", "property": "orbital make-up of the electronic states", "method": {"name": "r²SCAN, with Löwdin's projections of the states", "program": "our DFT code", "known_error": "In our tests on 61 crystals, our DFT code and VASP agreed within 0.05 eV on a centre and 1 point on a share nine times in ten, but another choice of orbitals often changes a share by 10 to 60% of itself, and typically moves a centre by 0.1 eV, or by 0.3 for an early metal's d and 0.7 for a metal's p."}, "notes": ["Our DFT code projects the states on free atoms' orbitals, made orthogonal by Löwdin's method, and our own script averages over energy, so counts and shares are approximate.", "A shell's centre is the mean energy of the middle 80% of its filled states, over all its element's atoms, and its marks are the means around their 10% and 90% points. Its count includes its share of the bonds, so a formally empty shell has one too.", "What a shell has below the lowest energy that is counted, as in the 2s bands of N, O and F, is left out, so its count can be short.", "Energies are from the valence-band top, and states are counted down to −12 eV. A shell may have gaps between its marks, so its centre is a mean and needn't be a level. Weight in a distant band can pull a mark far out, and the centre too.", "The shares of the highest filled and the lowest empty state are means over any states that are degenerate with them. Those within 0.3 eV can differ, since a flatter band nearby can outweigh that state.", "The rest of the states lies in shells that aren't named, such as most elements' outer s, or in no orbital, as between the atoms. Most metals' empty p shells aren't projected on, so their neighbours' counts and shares take in part of that weight.", "The empty d shell of Sr is projected on for the shares, and not for the counts.", "The d shell of Sr is wide enough to take in part of the neighbours' states, so its weight in the filled states can be too high.", "These states are calculated without spin–orbit coupling, which would split Hf 5d.", "The remaining notes are on the crystal's structure and ground state.", "The gap in r²SCAN is typically 20 to 30% too narrow, by our tests."], "caution": "The crystal's structure or ground state is in some doubt; see the notes after the results.", "values": {"filled_shells": {"Hf 5d": {"electrons_per_atom": 1.8, "centre_eV": -2.94, "lower_mark_eV": -4.0, "upper_mark_eV": -1.5}, "O 2p": {"electrons_per_atom": 5.1, "centre_eV": -1.74, "lower_mark_eV": -3.5, "upper_mark_eV": -0.4}}, "shares_within_0.3_eV_of_the_valence_band_top_percent": {"O 2p": 95, "Sr 4d": 2, "the rest": 2}, "shares_within_0.3_eV_of_the_conduction_band_bottom_percent": {"Hf 5d": 83, "Sr 4d": 15, "O 2p": 2, "the rest": 1}, "shares_of_the_highest_filled_state_percent": {"O 2p": 99, "the rest": 1}, "shares_of_the_lowest_empty_state_percent": {"Hf 5d": 84, "Sr 4d": 16}}, "structure": {"cell": {"a": 4.108, "c": 20.902}, "sites": [["Sr", "2a", 0, 0, 0], ["Sr", "4e", 0, 0, 0.1865], ["Hf", "4e", 0, 0, 0.4004], ["O", "2b", 0, 0, 0.5], ["O", "4e", 0, 0, 0.3014], ["O", "8g", 0, 0.5, 0.0979]], "relaxed_in": "r²SCAN", "starting_structure": "a calculated one from the Alexandria database"}, "ground_state": {"method": "r²SCAN", "program": "our DFT code", "energy_above_hull_meV_per_atom": 27, "magnetic_order": "none"}, "notes_on_the_results": {"notes": ["The remaining notes are on the crystal's structure and ground state.", "Another structure of this formula, one from the Materials Project in space group Ccce, lies 15 meV per atom below the crystal."]}, "run_times": {"this_property": ["Our DFT code, r²SCAN single point with density of states, 2 runs (12 atoms, 6×6×6 k-mesh, 14×14×14 k-mesh for the density of states): 16 to 17 s each on 16 vCPUs (AMD EPYC).", "Of these, the runs added for the analysis of the shells (methods run: r²SCAN) used 4.3 vCPU-minutes.", "Of these, the runs added for the analysis of the band edges (methods run: r²SCAN) used 4.5 vCPU-minutes.", "A calculation may also rest on runs that weren't added for it."]}}